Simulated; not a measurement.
{"formula": "ZnPt2RhO6", "space_group": "Cmmm", "property": "orbital make-up of the electronic states", "method": {"name": "r²SCAN, with Löwdin's projections of the states", "program": "our DFT code", "known_error": "In our tests on 61 crystals, our DFT code and VASP agreed within 0.05 eV on a centre and 1 point on a share nine times in ten, but another choice of orbitals often changes a share by 10 to 60% of itself, and typically moves a centre by 0.1 eV, or by 0.3 for an early metal's d and 0.7 for a metal's p."}, "notes": ["Our DFT code projects the states on free atoms' orbitals, made orthogonal by Löwdin's method, and our own script averages over energy, so counts and shares are approximate.", "The values leave out spin–orbit coupling.", "The remaining notes are on the crystal's structure and ground state.", "Without a U, r²SCAN can turn an insulating oxide or halide with moments into a metal.", "r²SCAN can give a metal moments that are too large, or that the real one lacks, and can choose the wrong order."], "caution": "The crystal's structure or ground state is in some doubt; see the notes after the results.", "values": {"filled_shells": null, "shares_at_the_fermi_level_percent": null}, "structure": {"cell": {"a": 7.1, "b": 10.022, "c": 3.121}, "sites": [["Zn", "2a", 0, 0, 0], ["Pt", "4f", 0.25, 0.25, 0.5], ["Rh", "2b", 0.5, 0, 0], ["O", "4j", 0, 0.1487, 0.5], ["O", "8p", 0.2067, 0.3719, 0]], "relaxed_in": "r²SCAN", "starting_structure": "a calculated one from the Open Quantum Materials Database"}, "ground_state": {"method": "r²SCAN", "program": "our DFT code", "energy_above_hull_meV_per_atom": 69, "magnetic_order": "ferromagnetic", "kind_of_order_is_decided_in_this_method": false}, "notes_on_the_results": {"notes": ["A run for this analysis departs from the ground state's: a moment differs by 0.15 μB. So one of the two isn't converged, or they are in different states. For that reason its figures, which follow, don't count as the crystal's values. Filled states per atom, of the shells that this analysis covers, with their centre, and in brackets their mean energies around the 10% and the 90% mark: Zn 3d, 10.0 electrons at −5.75 eV (−6.73 to −4.43); Pt 5d, 7.7 electrons at −4.29 eV (−7.93 to −1.39); Rh 4d, 7.5 electrons at −2.21 eV (−6.75 to −0.50); O 2p, 4.9 electrons at −4.92 eV (−7.92 to −1.56). Energies are from the Fermi level, and states are counted down to −12 eV, or −17 for Zn 3d. A shell may have gaps between its marks, and a little weight in a distant band can pull either one far out.", "A run for this analysis departs from the ground state's: a moment differs by 0.15 μB. So one of the two isn't converged, or they are in different states. For that reason its figures, which follow, don't count as the crystal's values. States at the Fermi level, per eV and per atom of each element: Zn 3d 0.008, Pt 5d 0.096, Rh 4d 2.118 and O 2p 0.140. So the states there are 6% Pt 5d, 63% Rh 4d, 25% O 2p and 7% in other orbitals. All the states, of both spins, per eV and atom: 0.338 at the Fermi level. Below it they average 0.212 over 0.3 eV and 0.605 over 1.5 eV, and above it 0.180 and 0.108. Within 1.5 eV of the Fermi level, and averaged over about 0.1 eV, that density is highest (1.19) at −1.35 eV. It is lowest (0.029) at +0.80 eV.", "The remaining notes are on the crystal's structure and ground state.", "The magnetic order is undecided, since the lowest states are too close to rank with confidence."]}, "run_times": {"this_property": ["Our DFT code, r²SCAN single point with density of states, 2 runs (10 atoms, 3,024-point k-mesh for the density of states, spin-polarised): 40 s (396 k-points) and 69 s (1,377 k-points) on 16 vCPUs (AMD EPYC)."]}}